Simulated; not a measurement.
{"formula": "SrIrO4", "space_group": "Pbcm", "property": "surface energy and work function", "of": {"face": "(1 0 2)", "termination": "O, with O at 0.17 Å and O at 0.84 Å beneath it as cut"}, "method": {"name": "r²SCAN on a slab", "program": "dft", "known_error": "In our r²SCAN tests on four faces of Fe and Ni, work functions were 0.25 to 1.0 eV too low, and Fe's mean surface energy matched measurement; other magnets' are untested."}, "notes": ["The slab was started in the crystal's magnetic order, and no other was tried at the face.", "The surface stress is rough: in our test on one face of a metal, it went from 0.8 to 1.9 N/m with the mesh and the thickness.", "The moments are sizes, for each element's outermost atoms, however deep those lie. Each is within a sphere whose radius is about 0.4 of its atom's shortest bond, so a change in that bond at the face changes the value by that alone.", "The cut breaks 16.3 Sr–O (2.49 to 2.75 Å) and 4.1 Ir–O (1.96 Å) bonds per nm², for the two new faces together.", "The slab is bare and stoichiometric. A learned potential (PET-OMat) chose its cut and starting positions, from which r²SCAN relaxed it. A reconstruction may have been missed, and no other thickness was tried.", "The values leave out spin–orbit coupling.", "The remaining notes are on the crystal's structure and ground state.", "A non-collinear magnetic order, of which none was calculated, may be lower.", "The ground state's band edges weren't searched for again with spin–orbit coupling, so its gap with that may be too wide. The ground state's two gaps alone don't show whether spin–orbit coupling has inverted the bands.", "Without a U, r²SCAN can turn an insulating oxide or halide with moments into a metal.", "The magnetic orders were compared without spin–orbit coupling, which is strong on Ir, and can change which is lowest.", "r²SCAN can give a metal moments that are too large, or that the real one lacks, and can choose the wrong order."], "caution": "Some of these results are doubtful; see the notes after them.", "values": {"surface_energy_J_per_m2": 0.73, "work_function_eV": 5.28, "tensile_surface_stress_averaged_over_directions_N_per_m": 1.6, "outer_atoms_move_out_from_slab_middle_A": {"O": -0.16}, "moment_within_spheres_of_topmost_atoms_μB": {"O": 0.3, "Ir": 0.38}, "their_moment_within_spheres_in_the_crystal_μB": {"O": 0.38, "Ir": 0.85}}, "structure": {"cell": {"a": 5.573, "b": 7.346, "c": 7.357}, "sites": [["Sr", "4d", 0.4783, 0.1868, 0.25], ["Ir", "4a", 0, 0, 0], ["O", "4c", 0.1391, 0.25, 0], ["O", "4d", 0.1157, 0.5266, 0.25], ["O", "8e", 0.3032, 0.5806, 0.5684]], "relaxed_in": "r²SCAN", "starting_structure": "a guess, made by putting other elements into another crystal's structure, and relaxing or resizing it with learned potentials", "slab": {"atoms": 96, "thickness_A": 12.3, "surface_cell": {"a": 7.35, "b": 13.35, "gamma": 90.0}}}, "ground_state": {"method": "r²SCAN", "program": "dft", "energy_above_hull_meV_per_atom": 13, "magnetic_order": "antiferromagnetic"}, "notes_on_the_results": {"notes": ["Relaxing moves O atoms by up to 1.0 Å, so the values are of a face that has rearranged, and may no longer end as it was cut.", "The slab has a gap of 0.12 eV, at whose middle the Fermi level is taken.", "The remaining notes are on the crystal's structure and ground state.", "Against the structure on which the magnetic orders were first compared, the lowest one's relaxation strains the crystal by up to 1.5%."]}, "run_times": {"this_property": ["The learned potential PET-OMat, first guess at the structure, which DFT may not use (48 atoms): 10 s on 4 vCPUs (AMD EPYC).", "The learned potential PET-OMat, screening and relaxations of candidate slabs, 4 runs: from 3.4 min (at most 96 atoms, 1 face) to 21 min (at most 200 atoms, 7 faces) on 16 vCPUs, summing to 42 min.", "r²SCAN relaxation in a fixed cell, 5 runs (96 atoms, spin-polarised, cell with vacuum): from 5.4 min (20 k-points, 7 steps) to 41 min (20 k-points, 18 steps) on 16 vCPUs, summing to 68 min.", "r²SCAN single point, 8 runs (spin-polarised): from 89 s (48 atoms, 360 k-points) to 33 min (96 atoms, 40 k-points, cell with vacuum) on 16 vCPUs (AMD EPYC), summing to 70 min.", "r²SCAN single point with band energies, 2 runs (96 atoms, 40 k-points, spin-polarised, cell with vacuum): 8.7 min (bands at 17 k-points) and 11 min (bands at 14 k-points) on 16 vCPUs (AMD EPYC).", "Together these used 53 vCPU-hours.", "These runs were for 5 cuts of its faces together."]}}